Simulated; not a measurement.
{"formula": "Rb2TeI4Br2", "space_group": "C2/m", "property": "refractive index and optical absorption", "method": {"name": "r²SCAN+rVV10 by independent particles, moved to HSE06's gap, without excitons, local fields, phonons or spin–orbit coupling", "program": "dft", "known_error": "In our tests on 54 crystals with direct gaps over 1.2 eV, it missed the refractive index measured below the gap by 3% on average, while Abbe numbers were about a quarter too high, and absorption near the edge was often only half the measured."}, "notes": ["If p, d or f levels of Te and I form a band edge, spin–orbit coupling mixes them, which can shrink the spread between polarisations.", "The onsets share the error of HSE06's gap. In our tests on 150 semiconductors to which it gave 1 to 4 eV, HSE06 missed the measured gap by 0.3 eV on average, and was up to about 1 eV too narrow in ionic ones.", "Coordinates of k are in the reciprocal axes of the conventional cell.", "The remaining notes are on the crystal's structure and ground state.", "The gap of a halide in r²SCAN+rVV10 is typically 25 to 35% too narrow, by our tests.", "With spin–orbit coupling a gap in r²SCAN+rVV10 is usually too narrow, so it needn't be nearer the real one than the gap without."], "caution": "Some of these results are doubtful; see the notes after them.", "values": {"refractive_index_at_long_wavelengths": 2.42, "electronic_permittivity": 5.86, "refractive_index_at_589_nm": 2.91, "refractive_index_at_589_nm_by_polarisation": {"nearly perpendicular to the bc plane": 2.49, "at 7° from c": 3.01, "along b": 3.19}, "birefringence_at_long_wavelengths": 0.284, "birefringence_at_589_nm": 0.698, "abbe_number": null, "onset_of_direct_absorption_at_1_per_μm_eV": 2.36, "onset_above_band_gap_eV": 0.32, "onset_of_direct_absorption_at_10_per_μm_eV": 2.46, "direct_absorption_at_589_nm_per_μm": 0, "efficiency_of_an_ideal_solar_cell_0.5_μm_thick_by_direct_absorption_percent": 12.8}, "structure": {"cell": {"a": 13.539, "b": 8.131, "c": 8.327, "beta": 128.76}, "sites": [["Rb", "4i", 0.2485, 0, 0.7786], ["Te", "2a", 0, 0, 0], ["I", "8j", 0.0329, 0.2539, 0.282], ["Br", "4i", 0.2533, 0, 0.2002]], "relaxed_in": "r²SCAN+rVV10", "starting_structure": "a calculated one from the Alexandria database"}, "ground_state": {"method": "r²SCAN+rVV10", "program": "dft", "energy_above_hull_meV_per_atom": 5, "magnetic_order": "none"}, "notes_on_the_results": {"notes": ["Every transition is moved up by 0.35 eV, which makes the least direct gap 2.36 eV, as in HSE06. The band gap in HSE06 is 2.04 eV, and without phonons nothing is absorbed between the two.", "The transition across r²SCAN+rVV10's least direct gap, at the zone-boundary point k = (0.5, 0.5, 0), is allowed: its Kane energy 2|p|²/m is 1.74 eV, as a mean over polarisations.", "Some polarisation reaches 1 per μm at 2.36 eV, and at 2.49 eV all of them do, a spread of 0.14 eV. The first polarisation lies along b and the last at 49° from a, 90° apart.", "Up to 9 eV, the mean ε₂, smoothed by 0.1 eV, has peaks of 8.2 at 2.8 eV, 8.5 at 3.5 eV and 6.2 at 7.7 eV.", "The mean index rises by 0.8755 from 656 to 486 nm, for an Abbe number of 2.2, which doesn't count, since the crystal absorbs at or near those wavelengths.", "Sunlight (AM1.5G) offers 13.8 mA/cm² above the band gap of 2.04 eV, of which a film 500 nm thick on a mirror, with no reflection at its front, absorbs 8.1 by direct transitions. With only the radiative loss of a perfect absorber with that gap, a film's efficiency would be 12.8%. With so indirect a gap a real film also absorbs with a phonon's help, as silicon does, and could be far more efficient.", "Spin–orbit coupling, which is left out, narrows the least direct gap by 0.26 eV, and may move the onsets by as much. The absorption at 589 nm could then be much stronger."]}, "run_times": {"this_property": ["HSE06 single point with band energies (9 atoms, 3×3×3 k-mesh, bands at 7 k-points): 22 s on 16 vCPUs (Intel Xeon).", "r²SCAN+rVV10 single point with independent-particle optics (9 atoms, 48 k-points, 12-point k-mesh for the optics, 118 bands, k·p interpolation between the k-points): 60 s on 4 vCPUs (Intel Xeon).", "r²SCAN+rVV10 single point with independent-particle optics (9 atoms, 48 k-points, 1 k-point for the optics, 20 empty bands): 43 s on 4 vCPUs (Intel Xeon).", "Together these used 13 vCPU-minutes."]}}